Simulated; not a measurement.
{"formula": "AlN", "space_group": "P6_3mc", "property": "point defect", "of": {"defect": "interstitial Na"}, "method": {"name": "r²SCAN supercell at one k-point, searched from several starting structures in PBEsol, corrected for its size, and set against HSE06's band edges, with the energies of the states that are stable or nearly so from a larger supercell of 156 atoms", "program": "VASP 6.6.1, with our DFT code for the band edges and the permittivity, and pydefect 0.10.1 for the correction", "known_error": "This sort of defect wasn't checked systematically, but donors' levels deeper than 0.1 eV were 0.4 eV from measured ones on average, and anion vacancies' 0.6 eV; formation energies were 0.5 eV off for Schottky and Frenkel pairs, nearly all in halides, and a like calculation of neutral oxygen vacancies was 0.8 eV off; those tests had no larger supercell."}, "notes": ["Charges from +1 to −1 were calculated, in a supercell of 64 atoms whose images lie 9.6 Å apart. There, at one mean-value k-point, away from Γ, VASP relaxed six defect structures with PBEsol, and then, with r²SCAN, the best at each charge that the defect held. A relaxation stops, often at its first step in the second functional, once it is predicted to gain under 4 meV more in the first or 8 meV in the second, and that gain is counted. One that runs out of steps may have up to 50 meV left. The size correction (after Kumagai and Oba) uses a static permittivity of 7.7 to 9.1 by axis.", "Only its likeliest places were calculated, so a lower one may have been missed. Only the nearest neighbours are listed, so longer bonds may be left out. HSE06 often makes so wide a gap too narrow, by a few tenths of an eV or, in the widest, by over 2 eV, so levels may lie further from one edge or both than is given, and one just inside the true gap may be missed. The edges' error also passes into the formation energies of charged states, and of those with a shallow or localised carrier.", "The remaining notes are on the crystal's structure and ground state.", "The gap in r²SCAN is typically 20 to 30% too narrow, by our tests."], "caution": "Some of these results are doubtful; see the notes after them.", "values": {"host_band_gap_eV": 5.6, "stable_charges": [1, 0], "further_charges_may_be_stable": true, "transition_levels": [{"charges": "+1/0", "above_valence_band_eV": null, "below_conduction_band_eV": null}], "formation_energy_with_fermi_level_at_valence_band_top_eV": {"+1": 1.81, "0": null}, "formation_energy_with_fermi_level_in_mid_gap_eV": 4.61, "growth_for_these_energies": {"favours_the_defect": "most", "chemical_potentials_from_elements_at_0_K_eV": {"Na": 0.0}, "in_equilibrium_with": ["elemental Na"]}}, "structure": {"cell": {"a": 3.107, "c": 4.979}, "sites": [["Al", "2b", "1/3", "2/3", 0], ["N", "2b", "1/3", "2/3", 0.3816]], "relaxed_in": "r²SCAN", "starting_structure": "a measured one from the Crystallography Open Database"}, "ground_state": {"method": "r²SCAN", "program": "our DFT code", "energy_above_hull_meV_per_atom": 0, "magnetic_order": "none"}, "notes_on_the_results": {"notes": ["Aligned by the mean electrostatic potential, HSE06's valence-band top lies 0.67 eV below r²SCAN's, and its conduction-band bottom 0.02 eV above r²SCAN's, whose gap is 4.91 eV with the supercell's settings. Unless it is said below, a deep level stays put while those edges move, so its depth changes by that edge's shift.", "With r²SCAN, VASP also relaxed the states that are stable or nearly so in a larger supercell, of 156 atoms whose images lie 12.3 Å apart, and corrected them likewise. That changed their energies by −0.06 eV at +1. The results include those changes, while the structures and any other state's energy are the first cell's. Counting from the valence-band top, the first cell alone gave (+1/0) not settled.", "The level (+1/0) isn't settled: at a charge of 0, the search for a trapped electron found only one that has at most a quarter of its orbital on any one atom, and whose depth this method can't give. Such a carrier can still be a small polaron that one atom shares with its neighbours. By r²SCAN or r²SCAN+rVV10, with the self-interaction taken out, most that we examined had over two thirds of their orbital on seven atoms. It isn't known whether the defect can turn negative.", "At a charge of +1, it has 6 N at 2.10 to 2.30 Å and 6 Al at 2.18 to 2.52 Å.", "These further numbers aren't settled. At a charge of 0 the search for a trapped electron found one that is bound by 0.40 eV, but only 17% of it lies on its leading atom. The distortion that traps the electron costs 1.75 eV, so that its light would peak at 3.45 eV.", "These numbers aren't settled, and are only for information. With the Fermi level at the valence-band top, the formation energy came out at 7.35 eV or less at a charge of 0. A bound isn't a run's energy, but that of the next charge with a weakly bound carrier added.", "The functionals r²SCAN and HSE06 agree that this defect can turn positive (a donor level), and that it is stable at a charge of +1 and 0. A level counts here however deep it is, and needn't dope the crystal. Further charges may be stable in each. No level has a value in two of them. These results aren't independent: the hybrid starts from r²SCAN's structures and spins and tries no other charge, and r²SCAN takes HSE06's band edges. The defect wasn't calculated in DD-RSH-CAM.", "Across a series of dopants between the atoms in this crystal, r²SCAN, HSE06 and DD-RSH-CAM mostly agree on the trend of the levels that all three give as values. Among 12 dopants, 110 pairs of those levels have the same charges and lie at least 5% of the gap apart in some functional, and all three put 99 of these pairs in the same order. That leaves out any level that one of them doesn't settle, on which they may agree less. On whether a dopant can turn positive, negative, both or neither anywhere in the gap, they agree for 7 of the 10 whose stable charges all three give.", "The remaining notes are on the crystal's structure and ground state.", "Only estimates put some other structures of this formula higher, so one may still be lower. They rest partly on a stored DFT result in our DFT code's r²SCAN, and partly on structures that a learned potential relaxed, and DFT didn't."]}, "run_times": {"this_property": ["Our DFT code, r²SCAN single point (4 atoms, 320 k-points): 4 s on 4 vCPUs (AMD EPYC).", "Our DFT code, HSE06 single point (4 atoms, 144 k-points): 3 s on 16 vCPUs (AMD EPYC).", "Our DFT code, r²SCAN single point with band energies (4 atoms, 600 k-points, bands at 4 k-points): 4 s on 4 vCPUs (AMD EPYC).", "Our DFT code, r²SCAN DFPT Γ-point phonons, permittivity and Born charges with their ground state (4 atoms, 320 k-points, further k-points of its own for the field's response): 8 s on 4 vCPUs (Intel Xeon).", "pydefect, finite-size charge corrections, 10 runs: 1 to 3 s each on 4 vCPUs (AMD EPYC), summing to 20 s.", "Its runs, timed or not, include those on the perfect crystal, and any on an element, but not those behind its hull of competing phases."]}}